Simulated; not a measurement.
{"what": "Modifying a surface, as before an etch: added HF, on fluorinated bixbyite In₂O₃(111), with 3.4 bridging F per nm²", "coverage": "8 HF molecules in the cell, which is 4.5 per nm², or 8 for each (1×1) cell of the unreconstructed face", "series": "The coverage changes, through 1, 2, 4, 6 and 8 in the cell.", "method": "Plane-wave PAW DFT in our DFT code, with a smooth cutoff centred on 570 eV, a Γ-centred 2×2 mesh, a dipole correction, and Gaussian smearing of 0.02 eV, extrapolated to zero. Slabs and gases were relaxed in r²SCAN+rVV10. RPBE, rev-vdW-DF2 and HSE06 are single points on the r²SCAN+rVV10 structures and lattice, and of those only rev-vdW-DF2 has dispersion. The cell keeps the untreated lattice, so a modified layer can be strained. Energies have no zero-point, thermal or spin–orbit terms, and none is a barrier. Each slab's energy had a search for lower electronic states, spin-polarised ones included (a lighter one in HSE06). Each gas is the lowest of a few shapes, in each functional's own lowest spin, which needn't be the measured ground state.", "starting_surface": "In₄₈F₁₂O₆₆, over 177.7 Å². The slab was cut from the bulk crystal, with 3 trilayers, of which the lowest is held. Some of the top layer's O were each exchanged for two F, at places that were sought with the learned potential PET-MAD and ranked in r²SCAN+rVV10. Its back has the same ending, which is held too.", "search": "Basin hopping with short anneals, on the learned potentials PET-MAD-XS and PET-MAD-S (1.6), which have no spin, tried 11,055 structures, with the added atoms on the surface, in its bonds and beneath it. From the lowest, 400 more were tried on another learned potential. The surface's own atoms could move, but none was added or lost. A structure didn't count if a molecule had come off (but for a hydride that hydrogen bonds hold), if two like added atoms had bonded, if one lay among the held atoms, or if it stood over 6 Å above the starting top. DFT calculated 20 of them and relaxed 15, with PET-MAD-S choosing the optimiser's steps. The lowest in this cell needn't be the real surface's form, nor one that it can reach.", "known_errors": "This surface's values haven't been checked against measurements. On elemental metals, r²SCAN+rVV10 overbound 14 measured adatoms by a mean 12% of their bonds (0.41 eV), and RPBE erred by 5%. Against nine measured enthalpies of reactions among main-group gases, the bare electronic energies were off by a mean 2% (0.16 eV) in r²SCAN+rVV10, 8% in RPBE, 5% in rev-vdW-DF2 and 2% in HSE06. Against four of tungsten's fluorides, which also lack spin–orbit coupling, r²SCAN+rVV10 overbound by a mean 7% (0.9 eV). Removal energies haven't been checked against measurements, and aren't etch rates. They can jump by several eV between coverages, with how well the hole heals. Of about 1,600 whose remaining atoms another calculation also reached, a fifth were over 10% lower with the rest in its lowest known form. RPBE's removal energies can be far below the others'. In one test each on Si, TiN and HfO₂, relaxing the slabs in RPBE at its own volume raised them by 1, 5 and 19% (up to 0.65 eV), which closed under a fifth of that difference. A second search, twice as hard and from another seed, ended over 0.05 eV a cell above or below the first in 3 of 78 plain overlayers, and in 33 of 76 rebuilt layers. Those 33 differed by a median 3% of the mean reaction energy (0.04 eV), and four by over 10%. On the same structures and one k-point, VASP differed from our DFT code by a mean 0.7% in both 173 reaction energies (0.01 eV) and 100 removal energies (0.03 eV). Lower structures can still have been missed. A rebuilt layer's shift of levels depends on the structure that its search ended in, which all the methods share. In 76 such layers a second search moved it by a mean 22% (0.24 eV) in r²SCAN+rVV10, and by up to 2 eV, with a change of sign. It moved 78 plain overlayers' shifts by a mean 4%, and seven of those by 0.05 to 0.5 eV.", "lowest_structure_in_r²SCAN+rVV10": "Back bonds broken in the cell: 10 (2 of them to the starting surface's bridging OH, NHₓ or F). Added atoms that lie beneath a neighbour, other than H on N, O or a halogen: 1. Still whole: 0 of the 8 HF. New bonds among the surface's own atoms: 1 In–O. Formed, and still on the surface: 3 H₂O (3 bonded to an atom of the surface).", "reaction_energies_eV (negative is downhill)": [{"reaction": "HF(g) → HF(surface, split or whole)", "mean_from_the_starting_surface": {"r²SCAN+rVV10": -1.39, "RPBE": -0.64, "rev-vdW-DF2": -1.08, "HSE06": -1.09}, "methods_on_its_sign": "they agree", "mean_from_6_to_8_in_the_cell": {"r²SCAN+rVV10": -1.36, "RPBE": -0.65, "rev-vdW-DF2": -1.06, "HSE06": -1.09}}], "taking_off_an_atom": {"about": "The energy to take one atom of the surface into the gas, alone or with ligands from within 5 Å. PET-MAD-S ranked up to 12 unlike atoms that have enough within that reach, mostly with only their own and the nearest others, and DFT relaxed what the easiest of those left behind. That had no further search, so each value is an upper bound on its reaction's energy in this cell. A lone atom was taken from a modified site. Bonds and moves are net changes, since a like atom can drop into the hole. Only these products were tried.", "from_this_surface": [{"leaves_as": "InF₃(g)", "its_unpaired_electrons_in_r²SCAN+rVV10": 0, "energy_eV": {"r²SCAN+rVV10": 4.93, "RPBE": 1.55, "rev-vdW-DF2": 3.69, "HSE06": 3.33}, "methods_on_the_sign": "they agree", "bonds_cut": {"In–O": 3, "In–F": 4}, "net_bonds_gained_by_the_rest": {"In–F": 1}, "its_ligands": "It had 3 of its 3 ligands already.", "atoms_tried": 12, "largest_move_of_the_rest_Å": 0.92}, {"leaves_as": "H₂O(g)", "its_unpaired_electrons_in_r²SCAN+rVV10": 0, "energy_eV": {"r²SCAN+rVV10": 1.27, "RPBE": 0.51, "rev-vdW-DF2": 1.04, "HSE06": 0.95}, "methods_on_the_sign": "they agree", "bonds_cut": {"In–O": 1}, "its_ligands": "It had 2 of its 2 ligands already.", "atoms_tried": 12, "largest_move_of_the_rest_Å": 0.26}]}, "the_modified_layer": {"about": "All in r²SCAN+rVV10, as means over each group. For the surface's own atoms, two numbers are the values before and after the modification. Bonds are judged by distance. A back bond joins two of the starting surface's atoms, other than H and terminal groups, and counts as broken once it's 25% longer or another atom has gone into it. ICOHP (more negative for a stronger covalent bond, and not a bond energy) and the bond order ICOBI come from our DFT code's own, still provisional projection, and compare only between bonds of the same elements. Bader's charges are left out where their basins are in doubt. Löwdin's depend on the projection, and show only trends. The starting surface already has atoms like the added ones, so which count as added, here and in the structure, goes only by matching their places, and differs from the net change. That also counts any contact that has only slipped across our limit for a bond, with hardly a move.", "added_atoms": [{"atoms": "3 F, bonded to 1 In", "height_over_those_Å": 1.92, "Bader_charge_e": -0.76, "Löwdin_charge_e": -0.55, "F–In": {"length_Å": 2.025, "range_Å": [2.0, 2.06], "ICOHP_eV": -4.83, "ICOBI": 0.48}}, {"atoms": "3 F, bonded to 3 In", "height_over_those_Å": 0.36, "Bader_charge_e": -0.78, "Löwdin_charge_e": -0.47, "F–In": {"length_Å": 2.225, "range_Å": [2.12, 2.31], "ICOHP_eV": -2.65, "ICOBI": 0.24}}, {"atoms": "1 F, bonded to 2 In, with at least one of those over 0.6 Å above it", "height_over_those_Å": -0.49, "Bader_charge_e": -0.8, "Löwdin_charge_e": -0.48, "F–In": {"length_Å": 2.111, "ICOHP_eV": -3.26, "ICOBI": 0.28}}, {"atoms": "1 F, bonded to 2 In", "height_over_those_Å": 0.21, "Bader_charge_e": -0.79, "Löwdin_charge_e": -0.5, "F–In": {"length_Å": 2.082, "range_Å": [2.05, 2.11], "ICOHP_eV": -3.69, "ICOBI": 0.31}}, {"atoms": "8 H, bonded to 1 O", "height_over_those_Å": 0.28, "Bader_charge_e": 0.64, "Löwdin_charge_e": 0.42, "H–O": {"length_Å": 0.983, "ICOHP_eV": -9.12, "ICOBI": 0.74}}], "net_change_in_the_count_of_F_atoms, by_their_bonds_to_atoms_other_than_H": {"F with 1": 5, "F with 3": 3}, "lowest_and_highest_added_atom_over_the_starting_top_Å": [-1.87, 1.38], "mean_distance_to_the_nearest_like_added_atom_Å": {"F": 2.67, "H": 2.1}, "the_surface's_atoms": [{"atoms": "5 In, bonded to 1 F of the added atoms", "rise_Å": -0.02, "Bader_charge_e": [1.97, 2.02], "change_of_Löwdin_charge_e": 0.03, "back_bonds_an_atom": {"before": 6.0, "kept": 5.0, "broken": 1.0, "new": {"O": 0.2}}, "kept_back_bonds": {"to": "F, O", "length_Å": [2.221, 2.184], "ICOHP_eV": [-3.24, -3.43], "ICOBI": [0.394, 0.4]}}, {"atoms": "2 In, bonded to 2 F of the added atoms", "rise_Å": 0.08, "Bader_charge_e": [1.91, 2.04], "change_of_Löwdin_charge_e": 0.07, "back_bonds_an_atom": {"before": 5.0, "kept": 4.0, "broken": 1.0}, "kept_back_bonds": {"to": "O", "length_Å": [2.179, 2.185], "ICOHP_eV": [-3.58, -3.48], "ICOBI": [0.448, 0.413]}}, {"atoms": "1 In, bonded to 3 F of the added atoms", "rise_Å": 0.07, "Bader_charge_e": [1.91, 2.08], "change_of_Löwdin_charge_e": 0.08, "back_bonds_an_atom": {"before": 5.0, "kept": 4.0, "broken": 1.0}, "kept_back_bonds": {"to": "O", "length_Å": [2.176, 2.174], "ICOHP_eV": [-3.64, -3.6], "ICOBI": [0.462, 0.42]}}, {"atoms": "1 In, bonded to 4 F of the added atoms", "rise_Å": -0.06, "Bader_charge_e": [1.91, 2.1], "change_of_Löwdin_charge_e": 0.12, "back_bonds_an_atom": {"before": 5.0, "kept": 3.0, "broken": 2.0}, "kept_back_bonds": {"to": "O", "length_Å": [2.193, 2.242], "ICOHP_eV": [-3.42, -3.0], "ICOBI": [0.429, 0.345]}}, {"atoms": "2 O, bonded to 1 H of the added atoms", "rise_Å": 0.4, "Bader_charge_e": [-1.25, -1.24], "change_of_Löwdin_charge_e": 0.06, "back_bonds_an_atom": {"before": 3.0, "kept": 2.5, "broken": 0.5}, "kept_back_bonds": {"to": "In", "length_Å": [2.142, 2.234], "ICOHP_eV": [-4.22, -3.26], "ICOBI": [0.545, 0.386]}}, {"atoms": "1 O, bonded to 2 H of the added atoms", "rise_Å": 1.5, "Bader_charge_e": [-1.23, -1.26], "change_of_Löwdin_charge_e": 0.11, "back_bonds_an_atom": {"before": 3.0, "kept": 0.0, "broken": 3.0, "new": {"In": 1.0}}}, {"atoms": "2 lifted O, bonded to 2 H of the added atoms", "rise_Å": 1.69, "Bader_charge_e": [-1.26, -1.22], "change_of_Löwdin_charge_e": 0.14, "back_bonds_an_atom": {"before": 3.0, "kept": 1.0, "broken": 2.0}, "kept_back_bonds": {"to": "In", "length_Å": [2.159, 2.219], "ICOHP_eV": [-4.1, -3.17], "ICOBI": [0.537, 0.359]}}], "broken_back_bonds_in_the_cell": 10}, "levels_eV": {"about": "The edges are the highest filled and lowest empty levels on the mesh, from the vacuum over the top face. The whole slab's are often states of its untreated back, so the upper half's take only levels with a third or more of their weight above about the starting slab's middle, and can jump by 1 eV or more as a level crosses that share. They are a thin slab's, which may be surface states, and aren't the bulk's ionisation energy or electron affinity.", "edges": {"r²SCAN+rVV10": {"before": {"whole_slab": [-7.25, -5.48], "upper_half": [-7.25, -5.48]}, "after": {"whole_slab": [-7.67, -5.79], "upper_half": [-7.69, -5.79]}}, "HSE06": {"before": {"whole_slab": [-7.94, -5.2], "upper_half": [-7.94, -5.2]}, "after": {"whole_slab": [-8.42, -5.56], "upper_half": [-8.45, -5.56]}}}, "rise_of_the_vacuum_level_over_the_held_atoms'_potential": {"r²SCAN+rVV10": 0.48, "RPBE": 0.47, "rev-vdW-DF2": 0.42, "HSE06": 0.55}}, "other_structures": {"others_that_r²SCAN+rVV10_relaxed_to_within_0.01_to_0.2_eV_a_cell": 5, "some_with_other_sites_or_bonds (which needn't be the next lowest)": [{"r²SCAN+rVV10_energy_above_this_one_eV_a_cell": 0.1, "added_atoms": "8 H bonded to 1 O; 4 F bonded to 3 In; 3 F bonded to 1 In; 1 F bonded to 2 In. Broken bonds of the surface's own: 7. New ones: 1."}, {"r²SCAN+rVV10_energy_above_this_one_eV_a_cell": 2.89, "added_atoms": "4 F bonded to 1 H and 1 In; 4 H bonded to 1 O; 3 F bonded to 1 In; 2 H bonded to 1 F; 2 H bonded to 2 F; 1 F bonded to 2 H. Broken bonds of the surface's own: 0."}]}, "structure": {"about": "Relaxed in r²SCAN+rVV10, in Cartesian Å, and without its 52 deepest atoms.", "cell": [[14.324, 0.0, 0.0], [-7.162, 12.405, 0.0], [0.0, 0.0, 28.0]], "added": ["H 5.70 4.20 12.02", "H 6.68 3.04 11.66", "H 7.90 0.89 11.64", "H 1.49 11.93 11.46", "F 8.31 2.57 11.45", "H 2.31 5.01 11.36", "F 7.50 6.63 11.33", "H 1.71 6.43 11.31", "H 6.99 8.40 11.15", "H 9.31 5.15 11.04", "F 0.03 6.61 10.98", "F 5.25 5.41 10.04", "F -2.07 5.00 9.67", "F 6.50 1.69 9.65", "F 7.18 4.01 9.40", "F 5.91 7.51 8.77"], "others": ["O 5.72 3.30 11.67", "O 0.59 12.34 11.45", "F 1.70 3.66 11.29", "O 2.59 5.97 11.25", "F 2.77 11.31 10.79", "O 7.01 9.20 10.60", "F -3.84 8.36 10.51", "F 5.55 11.58 10.26", "F -5.47 11.52 10.24", "F -0.09 1.79 10.23", "O 9.44 5.06 10.08", "O 11.03 2.24 9.94", "O 3.60 1.76 9.88", "O 3.74 8.40 9.87", "O -1.95 11.44 9.79", "In 9.05 2.86 9.55", "In 5.04 3.21 9.53", "In 8.75 9.39 9.49", "In 1.84 2.82 9.45", "In 10.92 0.17 9.43", "In 7.35 6.12 9.40", "In -0.01 12.17 9.35", "In 3.49 6.38 9.29", "In -3.62 6.56 9.27", "In 5.35 9.53 9.12", "In 7.16 12.36 9.07", "In -0.19 6.11 9.05", "In -3.70 12.30 9.04", "In -1.60 2.94 9.01", "In -1.88 9.57 9.01", "In 2.13 9.27 8.99", "O 0.29 10.13 8.85", "O -1.84 7.53 8.77", "O 8.98 0.79 8.74", "O 3.26 4.25 8.70", "O 1.58 7.13 8.64", "O 8.88 7.48 8.60", "O 0.23 4.00 8.56", "O -3.95 10.14 8.40", "O 3.65 10.77 8.35", "O 7.17 10.43 8.25", "O 1.61 0.97 8.21", "O 12.66 0.91 8.18", "O 8.93 3.25 7.47", "O 5.48 3.07 7.43", "O 7.11 5.90 7.33", "O 10.78 5.94 7.19", "O 6.85 0.01 7.16", "O 3.80 6.43 7.12", "O -1.92 3.42 6.92", "O -3.27 12.35 6.89", "O 5.15 9.09 6.83", "O -0.30 6.25 6.81", "O -1.63 9.49 6.80", "O 1.87 9.10 6.76", "In 8.75 1.16 6.61", "In 3.80 4.25 6.57", "In 8.89 6.95 6.49", "In 1.80 6.98 6.46", "In 0.24 10.47 6.45", "In -2.05 7.36 6.45", "In 7.14 4.06 6.38", "In 0.01 4.17 6.31", "In -3.59 10.31 6.28", "In 3.57 10.36 6.25", "In 5.61 7.08 6.25", "In 5.39 1.30 6.23", "In 10.47 4.02 6.22", "In 6.86 10.18 6.12", "In 2.05 0.87 6.11", "In 12.54 1.36 6.09", "O 0.29 2.06 5.82", "O -5.57 11.13 5.81", "O 5.27 11.68 5.78"]}, "run_times": ["r²SCAN+rVV10 relaxation of the starting surface in our DFT code, with other functionals' single points (126 atoms): 1,311 s on 16 vCPUs (AMD EPYC).", "r²SCAN+rVV10 relaxations of a gas in our DFT code, with other functionals' single points, 3 runs (2 to 4 atoms): 164 to 1,851 s each on 8 vCPUs (AMD EPYC, Intel Xeon).", "relaxations with the treatment undone, on the learned potential PET-MAD-S (1.6): 42 s on 16 vCPUs (Intel Xeon).", "HSE06 single points in our DFT code, from r²SCAN+rVV10's states (126 atoms): 50 s on one H200.", "basin hopping on the learned potentials PET-MAD-XS and PET-MAD-S (1.6), 2 runs (142 atoms): 3,680 to 5,117 s each on 16 vCPUs (AMD EPYC).", "random changes to structures, with no calculation, 2 runs: 7 s each on 4 vCPUs (AMD EPYC).", "relaxations with a learned potential, and not DFT, 2 runs (142 atoms): 37 to 48 s each on one shared H100.", "r²SCAN+rVV10 relaxations of a coverage's candidates in our DFT code, with other functionals' single points (142 atoms): 6,194 s on 16 vCPUs (AMD EPYC).", "r²SCAN+rVV10 relaxations of the surfaces that products leave behind, in our DFT code, with other functionals' single points (139 atoms): 1,899 s on 16 vCPUs (AMD EPYC).", "HSE06 single points in our DFT code, from r²SCAN+rVV10's states (139 atoms): 8,385 s on 32 vCPUs (Intel Xeon)."]}